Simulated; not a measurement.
{"formula": "PbIn2NpBr8", "space_group": "P2/m", "property": "relaxed structure and formation energy", "method": {"name": "r²SCAN+rVV10", "program": "dft", "known_error": "On compounds of Pa to Cm in our tests, with or without rVV10, it missed over 50 measured formation enthalpies by 0.07 to 0.08 eV per atom and 147 volumes by 2.2% on average."}, "notes": ["A learned potential took the relaxation's first steps, and DFT finished it. No distortion of lower symmetry was looked for, except any that an order of spins or orbitals brings, so the crystal may be unstable against one.", "The values with spin–orbit coupling rest on a further run, with no atom moved and the spins started along c. All the others leave it out. With Pa to Cm we haven't tested the coupling's effect on the formation energy against measurement, and it can differ much between functionals and between programs.", "The hull is built from a list of measured and predicted phases of these elements, in the same method. Most of those were relaxed by a learned potential and then loosely by DFT, which in a few left the potential's cell as it was.", "In our tests the cohesive energies of Th to Cm missed by up to 1 eV per atom.", "Without spin–orbit coupling, which lowers free atoms of Tl, Pb, Bi and Po, the cohesive energy is too high.", "A label such as Br1 counts that element's sites, in the structure's order.", "Our list of phases has no other structure of this formula, so none was compared.", "A partly filled 5f shell has several states in r²SCAN, and a calculation can end in one that is up to 0.1 eV per atom above the lowest, with another gap and another ranking of the magnetic orders.", "The moments on neptunium are the spins alone, without the orbital moment, which opposes the spin and is usually as large or larger. The real moments on neptunium, and their order, may be quite different, or they may vanish.", "Neptunium has no stable isotope, so this crystal is radioactive.", "Its gap is called direct or indirect in the zone of the magnetic cell, which is twice as large as the crystal's primitive cell and folds its bands. r²SCAN puts the filled 5f levels of neptunium too high and the empty ones too low, so the real gap may be much wider than r²SCAN's, as it was by 1.5 to 2 eV in our tests of three dioxides.", "r²SCAN+rVV10 can choose the wrong magnetic order, or give one to a crystal that really has none."], "values": {"formation_energy_eV_per_atom": -1.143, "energy_above_hull_meV_per_atom": 129, "cohesive_energy_eV_per_atom": 3.24, "band_gap_eV": 0.49, "gap_is_direct": false, "least_direct_gap_eV": 0.52, "density_g_per_cm3": 4.91, "volume_Å3_per_atom": 36.98, "magnetic_order": "antiferromagnetic", "kind_of_order_is_decided_in_this_method": true, "net_moment_μB_per_formula_unit": 0.0, "formation_energy_with_spin_orbit_eV_per_atom": -1.113, "band_gap_with_spin_orbit_eV": 0.52, "dimensions_of_bonding": 3, "is_polar": false, "nearest_neighbours_Å": {"Np–Br": 2.71, "Pb–Br": 3.0, "In–Br": 3.03}, "neighbours": {"Pb": "6 Br (2 at 3.00 and 4 at 3.05 Å) [PbBr₆ octahedron, angles 80 to 100°]", "In": "6 Br (2 at 3.03 and 4 at 3.29 Å) [InBr₆ octahedron, angles 87 to 97°]", "Np": "6 Br (2 at 2.71 and 4 at 2.81 Å) [NpBr₆ octahedron]", "Br1": "1 Pb at 3.00 Å and 2 In at 3.03 Å", "Br2": "1 Np at 2.71 Å and 2 In at 3.29 Å", "Br3": "1 Np at 2.81 Å, 1 Pb at 3.05 Å and 1 In at 3.29 Å"}, "lowest_mixture_of_other_formulas": [{"formula": "In2NpBr5", "space_group": "Pnma", "share_of_atoms": 0.333, "formation_energy_eV_per_atom": -1.352, "structure_is_from": "Alexandria"}, {"formula": "Pb2InBr5", "space_group": "P2_1/c", "share_of_atoms": 0.333, "formation_energy_eV_per_atom": -0.985, "structure_is_by_analogy": true}, {"formula": "InBr3", "space_group": "C2/m", "share_of_atoms": 0.167, "formation_energy_eV_per_atom": -1.007, "structure_is_from": "the Materials Project"}, {"formula": "NpBr3", "space_group": "P6_3/m", "share_of_atoms": 0.167, "formation_energy_eV_per_atom": -1.952, "structure_is_from": "the Materials Project"}], "energy_above_that_mixture_meV_per_atom": 129}, "structure": {"cell": {"a": 6.829, "b": 8.719, "c": 7.455, "beta": 90.76}, "sites": [["Pb", "1a", 0, 0, 0], ["In", "2l", 0.5, 0.2492, 0.5], ["Np", "1b", 0, 0.5, 0], ["Br", "2m", 0.2454, 0, 0.3363], ["Br", "2n", 0.1959, 0.5, 0.3189], ["Br", "4o", 0.2488, 0.2686, 0.8723]], "relaxed_in": "r²SCAN+rVV10", "before_relaxation": {"source": "a calculated one from the Alexandria database", "space_group": "P2/m", "cell": {"a": 7.098, "b": 8.948, "c": 7.566, "beta": 91.88}, "sites": [["Pb", "1a", 0, 0, 0], ["In", "2l", 0.5, 0.2456, 0.5], ["Np", "1b", 0, 0.5, 0], ["Br", "2m", 0.2551, 0, 0.3273], ["Br", "2n", 0.2123, 0.5, 0.3084], ["Br", "4o", 0.2275, 0.2705, 0.8641]]}}, "notes_on_the_results": {"notes": ["Through its 6 Br, Pb shares edges with 2 Np, and corners with 8 In. Through its 6 Br, In shares edges with 2 In, and corners with 4 Pb and 4 Np. Through its 6 Br, Np shares edges with 2 Pb, and corners with 8 In.", "The formation energy is relative to fcc Pb, fcc In, α-Np and solid Br₂.", "Spin–orbit coupling changes the gap by at most a third, and on average narrows the direct gaps by under a third of the least one, so the bands are taken not to be inverted by it."]}, "run_times": {"relaxation_and_ground_state": ["The learned potential PET-OMat, first guess at the structure, which DFT may not use (12 atoms): 8 s on 4 vCPUs (Intel Xeon).", "r²SCAN+rVV10 single point, 2 runs (12 atoms, spin-polarised): 1.8 min (24 k-points) and 2.0 min (32 k-points, light settings) on 4 vCPUs (Intel Xeon).", "r²SCAN+rVV10 single point, 11 runs (spin-polarised): from 33 s (12 atoms, 36 k-points, light settings) to 2.5 min (24 atoms, 16 k-points, light settings) on 16 vCPUs (Intel Xeon), summing to 11 min.", "r²SCAN+rVV10 relaxation, 6 runs (spin-polarised): from 2.9 min (12 atoms, 90 k-points, 4 steps) to 12 min (12 atoms, 96 k-points, 14 steps) on 16 vCPUs, summing to 46 min.", "r²SCAN+rVV10 relaxation, 2 runs (24 atoms, spin-polarised): 9.2 min (48 k-points, 2 steps) and 20 min (24 k-points, 11 steps) on 32 vCPUs (Intel Xeon).", "r²SCAN+rVV10 single point with band energies, 4 runs (24 atoms, spin-polarised): from 2.0 min (18 k-points, bands at 12 k-points) to 8.8 min (48 k-points, bands at 11 k-points) on 16 vCPUs, summing to 22 min.", "r²SCAN+rVV10 single point with band energies, 2 runs (24 atoms, 48 k-points, spin-polarised): 5.2 min (bands at 40 k-points) and 8.7 min (bands at 62 k-points) on 32 vCPUs (Intel Xeon).", "r²SCAN+rVV10+SOC single point with band energies, 2 runs (24 atoms, 18 k-points): 18 min (bands at 12 k-points) and 74 min (with a search for the band edges over many further k-points) on 16 vCPUs (Intel Xeon).", "Together these used 69 vCPU-hours."]}}